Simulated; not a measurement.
{"formula": "KBr", "space_group": "Fm-3m", "property": "the electronic and static permittivities, Born charges and optical vibrations at Γ", "method": {"name": "a repeat of the dielectric response, starting from the crystal as relaxed in r²SCAN+rVV10", "program": "VASP 6.6.1", "run_in": "r²SCAN+rVV10", "the_first_calculation_was_run_in": "r²SCAN+rVV10", "as_run": ["VASP calculated the response to a field from finite fields, and the vibrations at Γ from displacements in r²SCAN+rVV10, for the crystal as our DFT code relaxed it."], "by_quantity": ["birefringence: r²SCAN+rVV10, of the electrons alone, at long wavelengths; in size", "refractive index: r²SCAN+rVV10, of the electrons alone, at long wavelengths"], "the_first_calculation_in_general": "Perturbation theory gives the electronic permittivity and, except in most magnets, the Born charges. Where it can't take the ground state's functional, another stands in. Harmonic vibrations give the ions' part. Against measurements, r²SCAN's electronic permittivity was typically 5% off (HSE06's 2%), at worst 31% high or 66% low, and the top frequency 3%. Across 120 crystals, r²SCAN's static permittivity was typically 4% off below 20, and 21% above. Our DFT code gives the electrons' response and force constants. A repeat uses VASP. Our own scripts take slopes where runs give only forces or Berry phases, impose symmetry and sum rules, find the modes, and apply Gonze and Lee's formulas.", "caveats": ["VASP's response to a field is on a fixed k-mesh, and unlike our DFT code's has no test of its own error."]}, "notes": ["VASP calculated the response to a field from finite fields, and the vibrations at Γ from displacements in r²SCAN+rVV10, for the crystal as our DFT code relaxed it.", "VASP's response to a field is on a fixed k-mesh, and unlike our DFT code's has no test of its own error. We set its finite fields up to 2.5 times as strong as those from which VASP warns of tunnelling."], "structure": {"cell": {"a": 6.54}, "sites": [["K", "4a", 0, 0, 0], ["Br", "4b", 0.5, 0.5, 0.5]], "relaxed_in": "r²SCAN+rVV10", "starting_structure": "a measured one from the Crystallography Open Database"}, "values": {"electronic_permittivity": 2.49, "static_permittivity": 4.5, "refractive_index": 1.578, "birefringence": 0, "lowest_optical_vibration_at_Γ_in_cm⁻¹": 124, "highest_vibration_at_Γ_without_the_longitudinal_shift_in_cm⁻¹": 124, "highest_vibration_at_Γ_with_the_longitudinal_shift_in_cm⁻¹": 167}, "notes_on_the_results": {"notes": ["Electronic permittivity ε∞, with the ions held: 2.49. Well below the gap and above the vibrations, the mean gives a refractive index of 1.578.", "Born charges in e, as means over directions: K +1.08, Br −1.08.", "Static permittivity, with the ions free and the cell held: 4.52. The ions' part comes from the vibration at 124 cm⁻¹, whose kinetic energy is 67% K and 33% Br.", "Optical vibrations at Γ, without the longitudinal shift, in cm⁻¹: 124* (×3). Those marked * are infrared-active. With the field that a long polar wave brings, the highest frequency in any direction is 167 cm⁻¹."]}, "run_times": {"this_calculation": ["VASP, r²SCAN+rVV10 finite-field permittivity and Born charges with their ground state (2 atoms, 4×4×4 k-mesh): 2.9 min on 16 vCPUs (Intel Xeon).", "VASP, r²SCAN+rVV10 forces in one displaced cell for Γ phonons, 2 runs (2 atoms, 5×5×5 k-mesh): 24 to 28 s each on 16 vCPUs (Intel Xeon).", "Together these used 60 vCPU-minutes."]}}